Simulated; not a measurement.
{"title": "Infrared bands before and after a step. Co-reactant's ligand exchange, on α-cristobalite SiO₂(101) with 4.9 single silanols per nm²: first HfCp₂Cl₂ binds at O–H and loses Cl as HCl; and in this step H₂O replaces the grafted group's Cl with OH, releasing HCl", "sort": "co-reactant's ligand exchange", "process": "Steps of this sort occur in a co-reactant's half-cycle of atomic layer deposition. These molecules and this surface are one of many combinations that were calculated for comparison, and need not be a working process.", "equation": "O–Hf(C₅H₅)₂Cl* + H₂O → O–Hf(C₅H₅)₂(OH)* + HCl", "notation": "A star marks what is bound to the surface. The atoms before a grafted atom count the surface's hydrogens that its ligands have taken, and it may be bonded to more. Cp is cyclopentadienyl.", "surface": "α-cristobalite SiO₂(101) with 4.9 single silanols per nm², carrying the product of O–H* + HfCp₂Cl₂ → O–Hf(C₅H₅)₂Cl* + HCl. Its Hf atom is bonded to one O of the face's own", "molecules": ["HfCp₂Cl₂, dichlorobis(cyclopentadienyl)hafnium", "H₂O, water", "HCl, hydrogen chloride"], "series": [{"series": "on α-cristobalite SiO₂(101) with 4.9 single silanols per nm²: first M(C₅H₅)₂Cl₂ binds at O–H and loses Cl as HCl; and in this step H₂O replaces the grafted group's Cl with OH, releasing HCl", "what_changes": "the central atom M", "here": "Hf"}, {"series": "on α-cristobalite SiO₂(101) with 4.9 single silanols per nm²: first Hf(C₅H₅)₂L₂ binds at O–H and loses L as HL; and in this step H₂O replaces the grafted group's L with OH, releasing HL", "what_changes": "the ligand L", "here": "Cl"}, {"series": "on α-cristobalite SiO₂(101) with 4.9 single silanols per nm²: first a precursor of Hf binds at O–H and loses Cl as HCl; and in this step H₂O replaces the grafted group's Cl with OH, releasing HCl", "what_changes": "the rest of the precursor", "here": "HfCp₂Cl₂"}], "method": {"structures": "The slab was cut from the bulk crystal, with two sheets of tetrahedra. Its lowest layers are held at the bulk's places, and their cut bonds are capped with H. Its top was annealed with the learned potential PET-MAD-S 1.6, and r²SCAN+rVV10 then chose among several forms. The cell has r²SCAN+rVV10's own lattice constants. A learned potential (or in a few steps a rule) proposed the step's product, and r²SCAN+rVV10 in our DFT code relaxed it and the surface before the step. Lower forms may exist. The periodic cell is 12.86 by 12.86 Å at 99°, with about 10 Å of vacuum along z. For this record each method relaxed all but the 40 held atoms again, in that same cell, by our quasi-Newton optimiser on VASP's forces, to 0.015 eV/Å unless a doubt says otherwise.", "dft": "Plane-wave PAW DFT in VASP 6.6.1, with a cutoff of 520 eV, the Γ point alone, Gaussian smearing of 0.01 eV, a dipole correction, and no spin unless a note says so. A value is r²SCAN+rVV10's unless it names another method.", "vibrations": "Each method's force constants are from central differences of its forces, at ±0.03 Å, or ±0.015 Å for an H on C, N, O, F or another H. Only the atoms whose positions are listed move: the added and the reacting groups, some other groups whose bond to H the step stretches, shortens or turns, and some of the atoms that hold them. The others are held in place, and atoms that a translation of the slab relates share their constants.", "bands": "A band gathers nearby modes with one assignment, and gives their summed intensity and their mean wavenumber, weighted by the intensities of r²SCAN+rVV10's modes. Another method's modes, and those with every moving H replaced by D, are matched by overlap, and left out where that is poor. Modes under 300 cm⁻¹ aren't given, nor the slab's own, nor most that are dark because like groups move out of phase. A band's coupling is the kinetic energy that the held neighbours would have as free masses, as a share of its own. It's stated from 4%, where the band is less sure, and the band is left out from 8%, or from 30% for a ligand's own motion. Some that are given still lie among the slab's own phonons, and would mix with them.", "assignments": "Our code makes the assignments, by each bond's share of the potential energy and the bends' kinetic energies. Shares are rough for bends, and for bonds in a ring or a bridge, so a name with a share under half is unsure too. “On” lists a group's bonded neighbours, and a dash says nothing of a bond's order. Symmetric and antisymmetric compare a bridge's bonds to like atoms, and otherwise the like bonds of the atom that is named first. A skeletal bend changes the directions of the named atom's bonds to heavy atoms. Its share is scaled down above 1100 cm⁻¹, where such motion is mostly recoil. A group is called hydrogen-bonded if its H points towards a C, N, O or F within 2.2 Å, and weakly so within 2.6 Å. Those limits are 2.3 and 2.9 Å for a heavier chalcogen or halogen, and 1.8 and 2.05 Å for a hydride. A force constant is the Cartesian one between the bond's two atoms, along the bond, and not a valence one.", "intensities": "An intensity is the usual double-harmonic one, per mole of cells, for only the named directions of the field. The normal one is from the slope of the whole cell's dipole, so it includes the slab's screening, and is that for a field in the vacuum. That slope is found from the forces in fields of ±0.1 V/Å in PBEsol, and otherwise from the displacements. The in-plane one sums both directions, from PBEsol's Born charges by perturbation theory, with no dipole correction. These are rough on so few k-points, and what their sum misses zero by is taken off the slab's own heavy atoms. ", "anharmonicity": "“With anharmonicity” is an estimate for stretches of H, which takes each bond as a Morse oscillator whose exponent is from DFT's forces at ±0.06 Å, with one exponent for all of a carbon's H. It's rough for hydrogen-bonded groups."}, "known_errors": ["Against 27 measured bands of groups on oxides and nitrides, mostly as powders or films, r²SCAN+rVV10's wavenumbers (with anharmonicity for stretches of H, and otherwise harmonic) are a median 1.5% off, or 27 cm⁻¹, with 11 too high. 25 are within 6%, and the worst is 9% off. Of 24 differences of 20 cm⁻¹ or more between like bands, 19 have the right sign, and their median error is 60%. 2 more measured bands couldn't be matched with a calculated one. 1 hadn't finished, and couldn't turn the verdict. That missed our marks, which were a median of 2.5%, nine in ten within 6%, four signs in five, and differences to 50%.", "Intensities weren't checked on surfaces. In 21 measured bands of 8 small gases, r²SCAN+rVV10's are a median 18% off, and lie between 0.7 and 1.6 times the measured ones, which are themselves unsure by 10 to 20%.", "The former's intensities of over 10 km/mol changed by a median of under 1% (at most 87%).", "The former's intensities of over 10 km/mol changed by a median 3% (at most 25%).", "Wavenumbers are unscaled, and are for this one structure at rest, with its periodic images moving in phase. Overtones, Fermi resonances, line widths, temperature, other conformers and sites, and coupling to groups that are held are all left out."], "before_the_step": {"moving_atoms": "HfSi₄C₁₀H₁₃O₄Cl", "modes_given": "59 of 99", "bands": [{"assignment": "O–H stretch of weakly hydrogen-bonded OH on Si", "at": "O97", "modes": 1, "harmonic_per_cm": {"r²SCAN+rVV10": 3722, "rev-vdW-DF2": 3579, "PBEsol": 3591}, "with_anharmonicity_per_cm": 3524, "harmonic_with_D_per_cm": 2713, "bond_Å": {"r²SCAN+rVV10": 0.966, "rev-vdW-DF2": 0.978, "PBEsol": 0.978}, "force_constant_eV_per_Å2": 48.1, "hydrogen_bond": "2.38 Å from H to O"}, {"assignment": "O–H stretch of weakly hydrogen-bonded OH on Si", "at": "O105", "modes": 1, "harmonic_per_cm": {"r²SCAN+rVV10": 3674, "rev-vdW-DF2": 3545, "PBEsol": 3501}, "with_anharmonicity_per_cm": 3466, "harmonic_with_D_per_cm": 2677, "bond_Å": {"r²SCAN+rVV10": 0.968, "rev-vdW-DF2": 0.979, "PBEsol": 0.982}, "force_constant_eV_per_Å2": 46.4, "hydrogen_bond": "2.39 Å from H to Cl"}, {"assignment": "O–H stretch of hydrogen-bonded OH on Si", "at": "O104", "modes": 1, "harmonic_per_cm": {"r²SCAN+rVV10": 3558, "rev-vdW-DF2": 3419, "PBEsol": 3367}, "with_anharmonicity_per_cm": 3330, "harmonic_with_D_per_cm": 2592, "bond_Å": {"r²SCAN+rVV10": 0.973, "rev-vdW-DF2": 0.985, "PBEsol": 0.989}, "force_constant_eV_per_Å2": 43.5, "hydrogen_bond": "2.21 Å from H to Cl"}, {"assignment": "C–H stretch of CH on two C and Hf", "at": "C113 C114 C115 C116 C117 C123 C124 C125 C126 C127", "modes": 10, "harmonic_per_cm": {"r²SCAN+rVV10": 3232, "rev-vdW-DF2": 3147, "PBEsol": 3138}, "range_per_cm": [3205, 3262], "by_field_per_cm": {"normal": 3237, "in_plane": 3231}, "with_anharmonicity_per_cm": 3108, "harmonic_with_D_per_cm": 2394, "normal_intensity_km_per_mol": {"r²SCAN+rVV10": 15, "rev-vdW-DF2": 17, "PBEsol": 21}, "in_plane_intensity_km_per_mol": {"PBEsol": 74}, "bond_Å": {"r²SCAN+rVV10": 1.08, "rev-vdW-DF2": 1.089, "PBEsol": 1.091}, "force_constant_eV_per_Å2": 33.9}, {"assignment": "bend of CH on two C and Hf", "at": "C113 C114 C115 C116 C117 C123 C124 C125 C126 C127", "share_percent": 48, "mixed_with": "C–C stretch of CH on two C and Hf (37%)", "modes": 4, "harmonic_per_cm": {"r²SCAN+rVV10": 1466, "rev-vdW-DF2": 1430, "PBEsol": 1429}, "range_per_cm": [1461, 1477], "harmonic_with_D_per_cm": 1352, "normal_intensity_km_per_mol": {"r²SCAN+rVV10": 3.3, "rev-vdW-DF2": 3.1, "PBEsol": 3.3}, "in_plane_intensity_km_per_mol": {"PBEsol": 17}}, {"assignment": "C–C stretch of CH on two C and Hf", "at": "C114 C115 C116 C117 C124 C125 C126 C127", "share_percent": 72, "mixed_with": "bend of CH on two C and Hf (14%)", "modes": 4, "harmonic_per_cm": {"r²SCAN+rVV10": 1395, "rev-vdW-DF2": 1365, "PBEsol": 1378}, "range_per_cm": [1391, 1401], "harmonic_with_D_per_cm": 1365, "normal_intensity_km_per_mol": {"r²SCAN+rVV10": 1.2, "rev-vdW-DF2": 1.1, "PBEsol": 1.4}, "in_plane_intensity_km_per_mol": {"PBEsol": 4.3}, "bond_Å": {"r²SCAN+rVV10": 1.415, "rev-vdW-DF2": 1.421, "PBEsol": 1.418}, "force_constant_eV_per_Å2": 29.2}, {"assignment": "bend of CH on two C and Hf", "at": "C113 C114 C115 C116 C117 C123 C124 C125 C126 C127", "modes": 2, "harmonic_per_cm": {"r²SCAN+rVV10": 1282, "rev-vdW-DF2": 1247, "PBEsol": 1229}, "harmonic_with_D_per_cm": 1006, "normal_intensity_km_per_mol": {"r²SCAN+rVV10": 0.0, "rev-vdW-DF2": 0.1, "PBEsol": 0.1}, "in_plane_intensity_km_per_mol": {"PBEsol": 1.4}}, {"assignment": "C–C stretch of CH on two C and Hf", "at": "C114 C115 C116 C117 C124 C125 C126 C127", "share_percent": 70, "modes": 2, "harmonic_per_cm": {"r²SCAN+rVV10": 1154, "rev-vdW-DF2": 1129, "PBEsol": 1139}, "harmonic_with_D_per_cm": 1094, "normal_intensity_km_per_mol": {"r²SCAN+rVV10": 2.0, "rev-vdW-DF2": 1.5, "PBEsol": 1.5}, "in_plane_intensity_km_per_mol": {"PBEsol": 1.8}, "bond_Å": {"r²SCAN+rVV10": 1.415, "rev-vdW-DF2": 1.421, "PBEsol": 1.418}, "force_constant_eV_per_Å2": 29.3}, {"assignment": "bend of CH on two C and Hf", "at": "C113 C114 C115 C116 C117 C123 C124 C125 C126 C127", "share_percent": 80, "mixed_with": "C–C stretch of CH on two C and Hf (19%)", "modes": 4, "harmonic_per_cm": {"r²SCAN+rVV10": 1085, "rev-vdW-DF2": 1057, "PBEsol": 1050}, "range_per_cm": [1080, 1092], "normal_intensity_km_per_mol": {"r²SCAN+rVV10": 2.2, "rev-vdW-DF2": 2.1, "PBEsol": 3.5}, "in_plane_intensity_km_per_mol": {"PBEsol": 8.4}}, {"assignment": "Si–O stretch of O on Hf and Si", "at": "O98", "share_percent": 68, "mixed_with": "Hf–O stretch of O on Hf and Si (18%)", "modes": 1, "harmonic_per_cm": {"r²SCAN+rVV10": 1045, "rev-vdW-DF2": 1012, "PBEsol": 1023}, "harmonic_with_D_per_cm": 1043, "bond_Å": {"r²SCAN+rVV10": 1.603, "rev-vdW-DF2": 1.616, "PBEsol": 1.614}, "force_constant_eV_per_Å2": 26.4}, {"assignment": "bend of CH on two C and Hf", "at": "C113 C114 C115 C116 C117 C123 C124 C125 C126 C127", "share_percent": 57, "mixed_with": "C–C stretch of CH on two C and Hf (33%)", "modes": 4, "harmonic_per_cm": {"r²SCAN+rVV10": 1038, "rev-vdW-DF2": 1011, "PBEsol": 1010}, "range_per_cm": [1028, 1043], "by_field_per_cm": {"normal": 1043, "in_plane": 1033}, "harmonic_with_D_per_cm": 789, "normal_intensity_km_per_mol": {"r²SCAN+rVV10": 43, "rev-vdW-DF2": 15, "PBEsol": 5.9}}, {"assignment": "bend of OH on Si", "at": "O104", "share_percent": 76, "modes": 1, "harmonic_per_cm": {"r²SCAN+rVV10": 1023, "rev-vdW-DF2": 1003, "PBEsol": 1008}, "harmonic_with_D_per_cm": 781}, {"assignment": "Si–O stretch of OH on Si", "at": "O97 O104 O105", "share_percent": 60, "mixed_with": "motion of the slab's own bonds (20%)", "modes": 3, "harmonic_per_cm": {"r²SCAN+rVV10": 955, "rev-vdW-DF2": 929, "PBEsol": 936}, "range_per_cm": [943, 975], "by_field_per_cm": {"normal": 948, "in_plane": 958}, "harmonic_with_D_per_cm": 935, "bond_Å": {"r²SCAN+rVV10": 1.622, "rev-vdW-DF2": 1.636, "PBEsol": 1.631}, "force_constant_eV_per_Å2": 27.2}, {"assignment": "bend of CH on two C and Hf", "at": "C113 C114 C115 C116 C117 C123 C124 C125 C126 C127", "modes": 4, "harmonic_per_cm": {"r²SCAN+rVV10": 925, "rev-vdW-DF2": 896, "PBEsol": 896}, "range_per_cm": [919, 960], "by_field_per_cm": {"normal": 922, "in_plane": 927}, "harmonic_with_D_per_cm": 746}, {"assignment": "Si–O stretch of OH on Si", "at": "O97", "share_percent": 45, "mixed_with": "bend of OH on Si (30%); motion of the slab's own bonds (16%)", "modes": 1, "harmonic_per_cm": {"r²SCAN+rVV10": 889, "rev-vdW-DF2": 866, "PBEsol": 870}, "normal_intensity_km_per_mol": {"r²SCAN+rVV10": 48, "rev-vdW-DF2": 27, "PBEsol": 24}, "in_plane_intensity_km_per_mol": {"PBEsol": 68}, "bond_Å": {"r²SCAN+rVV10": 1.627, "rev-vdW-DF2": 1.641, "PBEsol": 1.635}, "force_constant_eV_per_Å2": 26.7}, {"assignment": "bend of OH on Si", "at": "O105", "share_percent": 48, "mixed_with": "bend of CH on two C and Hf (23%); Si–O stretch of OH on Si (17%)", "modes": 1, "harmonic_per_cm": {"r²SCAN+rVV10": 883, "rev-vdW-DF2": 864, "PBEsol": 866}}, {"assignment": "skeletal bend at CH on two C and Hf", "at": "C113 C114 C115 C116 C123 C124 C125 C126", "share_percent": 50, "mixed_with": "bend of CH on two C and Hf (31%); skeletal bend at Hf on 10 C, Cl and O (13%)", "modes": 4, "harmonic_per_cm": {"r²SCAN+rVV10": 860, "rev-vdW-DF2": 834, "PBEsol": 828}, "range_per_cm": [858, 862], "normal_intensity_km_per_mol": {"r²SCAN+rVV10": 2.7, "rev-vdW-DF2": 1.0, "PBEsol": 1.7}}, {"assignment": "bend of CH on two C and Hf", "at": "C113 C114 C115 C117 C123 C124 C125 C126 C127", "modes": 6, "harmonic_per_cm": {"r²SCAN+rVV10": 839, "rev-vdW-DF2": 814, "PBEsol": 812}, "range_per_cm": [815, 865], "harmonic_with_D_per_cm": 645, "normal_intensity_km_per_mol": {"r²SCAN+rVV10": 46, "rev-vdW-DF2": 41, "PBEsol": 45}}, {"assignment": "skeletal bend at CH on two C and Hf", "at": "C113 C114 C115 C116 C123 C124 C125 C126", "modes": 4, "harmonic_per_cm": {"r²SCAN+rVV10": 627, "rev-vdW-DF2": 604, "PBEsol": 610}, "range_per_cm": [620, 638], "harmonic_with_D_per_cm": 554, "normal_intensity_km_per_mol": {"r²SCAN+rVV10": 0.7, "rev-vdW-DF2": 0.6, "PBEsol": 0.7}, "in_plane_intensity_km_per_mol": {"PBEsol": 16}}, {"assignment": "torsion of OH on Si", "at": "O104", "coupling_percent": 7, "modes": 1, "harmonic_per_cm": {"r²SCAN+rVV10": 504, "rev-vdW-DF2": 495, "PBEsol": 526}, "harmonic_with_D_per_cm": 369, "normal_intensity_km_per_mol": {"r²SCAN+rVV10": 0.7, "rev-vdW-DF2": 0.5, "PBEsol": 2.5}}], "strongest_left_out_for_their_coupling": ["torsion of OH on Si", "Hf–C stretch of CH on two C and Hf", "skeletal bend at Si on four O"], "agreement": "rev-vdW-DF2's wavenumbers lie a mean 2.8% below r²SCAN+rVV10's, and it agrees on the order of 52 of 52 pairs of bands 20 to 200 cm⁻¹ apart. PBEsol's wavenumbers lie a mean 2.5% below r²SCAN+rVV10's, and it agrees on the order of 52 of 52 pairs of bands 20 to 200 cm⁻¹ apart."}, "after_the_step": {"moving_atoms": "HfSi₄C₁₀H₁₄O₅", "modes_given": "64 of 102", "bands": [{"assignment": "O–H stretch of OH on Si", "at": "O97 O104", "modes": 2, "harmonic_per_cm": {"r²SCAN+rVV10": 3814, "rev-vdW-DF2": 3686, "PBEsol": 3714}, "range_per_cm": [3808, 3821], "by_field_per_cm": {"normal": 3818, "in_plane": 3813}, "with_anharmonicity_per_cm": 3628, "harmonic_with_D_per_cm": 2777, "bond_Å": {"r²SCAN+rVV10": 0.962, "rev-vdW-DF2": 0.972, "PBEsol": 0.972}, "force_constant_eV_per_Å2": 49.7}, {"assignment": "O–H stretch of hydrogen-bonded OH on Hf", "at": "O134", "modes": 1, "harmonic_per_cm": {"r²SCAN+rVV10": 3705, "rev-vdW-DF2": 3573, "PBEsol": 3546}, "with_anharmonicity_per_cm": 3508, "harmonic_with_D_per_cm": 2697, "bond_Å": {"r²SCAN+rVV10": 0.968, "rev-vdW-DF2": 0.978, "PBEsol": 0.981}, "force_constant_eV_per_Å2": 47.1, "hydrogen_bond": "2.16 Å from H to O"}, {"assignment": "O–H stretch of one hydrogen-bonded OH on Si, mixed with the rings' ten far weaker C–H stretches", "modes": 11, "harmonic_per_cm": {"r²SCAN+rVV10": 3226, "rev-vdW-DF2": 3139}, "range_per_cm": [3198, 3251]}, {"assignment": "bend of CH on two C and Hf", "at": "C113 C114 C115 C116 C117 C123 C124 C125 C126 C127", "share_percent": 55, "mixed_with": "C–C stretch of CH on two C and Hf (35%)", "modes": 4, "harmonic_per_cm": {"r²SCAN+rVV10": 1471, "rev-vdW-DF2": 1433, "PBEsol": 1432}, "range_per_cm": [1464, 1475], "harmonic_with_D_per_cm": 1350, "normal_intensity_km_per_mol": {"r²SCAN+rVV10": 2.7, "rev-vdW-DF2": 2.4, "PBEsol": 2.7}, "in_plane_intensity_km_per_mol": {"PBEsol": 13}}, {"assignment": "C–C stretch of CH on two C and Hf", "at": "C114 C115 C116 C117 C124 C125 C126 C127", "share_percent": 71, "modes": 4, "harmonic_per_cm": {"r²SCAN+rVV10": 1395, "rev-vdW-DF2": 1364, "PBEsol": 1378}, "range_per_cm": [1393, 1397], "harmonic_with_D_per_cm": 1368, "normal_intensity_km_per_mol": {"r²SCAN+rVV10": 0.7, "rev-vdW-DF2": 0.7, "PBEsol": 1.0}, "in_plane_intensity_km_per_mol": {"PBEsol": 3.5}, "bond_Å": {"r²SCAN+rVV10": 1.415, "rev-vdW-DF2": 1.421, "PBEsol": 1.418}, "force_constant_eV_per_Å2": 29.2}, {"assignment": "bend of CH on two C and Hf", "at": "C113 C114 C115 C116 C117 C123 C124 C125 C126 C127", "modes": 2, "harmonic_per_cm": {"r²SCAN+rVV10": 1290, "rev-vdW-DF2": 1253, "PBEsol": 1236}, "harmonic_with_D_per_cm": 1011, "normal_intensity_km_per_mol": {"r²SCAN+rVV10": 0.0, "rev-vdW-DF2": 0.1, "PBEsol": 0.0}, "in_plane_intensity_km_per_mol": {"PBEsol": 1.1}}, {"assignment": "C–C stretch of CH on two C and Hf", "at": "C114 C115 C116 C117 C124 C125 C126 C127", "share_percent": 71, "modes": 2, "harmonic_per_cm": {"r²SCAN+rVV10": 1153, "rev-vdW-DF2": 1128, "PBEsol": 1138}, "harmonic_with_D_per_cm": 1094, "bond_Å": {"r²SCAN+rVV10": 1.415, "rev-vdW-DF2": 1.421, "PBEsol": 1.418}, "force_constant_eV_per_Å2": 29.2}, {"assignment": "bend of OH on Si", "at": "O105", "share_percent": 39, "mixed_with": "bend of CH on two C and Hf (37%)", "modes": 1, "harmonic_per_cm": {"r²SCAN+rVV10": 1113, "rev-vdW-DF2": 1088, "PBEsol": 1146}}, {"assignment": "bend of CH on two C and Hf", "at": "C113 C114 C115 C116 C117 C123 C124 C125 C126 C127", "share_percent": 64, "mixed_with": "C–C stretch of CH on two C and Hf (25%)", "modes": 8, "harmonic_per_cm": {"r²SCAN+rVV10": 1075, "rev-vdW-DF2": 1046, "PBEsol": 1043}, "range_per_cm": [1032, 1098], "by_field_per_cm": {"normal": 1084, "in_plane": 1063}, "harmonic_with_D_per_cm": 772}, {"assignment": "Si–O stretch of O on Hf and Si", "at": "O98", "share_percent": 66, "mixed_with": "Hf–O stretch of O on Hf and Si (16%)", "modes": 1, "harmonic_per_cm": {"r²SCAN+rVV10": 1073, "rev-vdW-DF2": 1039, "PBEsol": 1052}, "harmonic_with_D_per_cm": 1073, "bond_Å": {"r²SCAN+rVV10": 1.59, "rev-vdW-DF2": 1.602, "PBEsol": 1.6}, "force_constant_eV_per_Å2": 29.1}, {"assignment": "Si–O stretch of OH on Si", "at": "O105", "share_percent": 71, "modes": 1, "harmonic_per_cm": {"r²SCAN+rVV10": 990, "rev-vdW-DF2": 958, "PBEsol": 980}, "harmonic_with_D_per_cm": 990, "bond_Å": {"r²SCAN+rVV10": 1.601, "rev-vdW-DF2": 1.614, "PBEsol": 1.607}, "force_constant_eV_per_Å2": 30.2}, {"assignment": "bend of CH on two C and Hf", "at": "C113 C114 C115 C116 C117 C123 C124 C125 C126 C127", "share_percent": 71, "mixed_with": "Si–O stretch of OH on Si (12%)", "modes": 5, "harmonic_per_cm": {"r²SCAN+rVV10": 943, "rev-vdW-DF2": 916, "PBEsol": 922}, "range_per_cm": [917, 946]}, {"assignment": "Si–O stretch of OH on Si", "at": "O97 O104", "share_percent": 56, "mixed_with": "motion of the slab's own bonds (19%); bend of OH on Si (18%)", "modes": 2, "harmonic_per_cm": {"r²SCAN+rVV10": 907, "rev-vdW-DF2": 879, "PBEsol": 889}, "range_per_cm": [902, 930], "bond_Å": {"r²SCAN+rVV10": 1.633, "rev-vdW-DF2": 1.648, "PBEsol": 1.641}, "force_constant_eV_per_Å2": 26.0}, {"assignment": "skeletal bend at CH on two C and Hf", "at": "C114 C115 C123 C124 C125 C126", "share_percent": 52, "mixed_with": "bend of CH on two C and Hf (28%)", "modes": 3, "harmonic_per_cm": {"r²SCAN+rVV10": 861, "rev-vdW-DF2": 835, "PBEsol": 830}, "normal_intensity_km_per_mol": {"r²SCAN+rVV10": 1.2, "rev-vdW-DF2": 1.1, "PBEsol": 0.7}}, {"assignment": "bend of CH on two C and Hf", "at": "C113 C114 C115 C116 C117 C123 C124 C125 C126 C127", "share_percent": 68, "mixed_with": "bend of OH on Si (9%); skeletal bend at CH on two C and Hf (7%)", "modes": 9, "harmonic_per_cm": {"r²SCAN+rVV10": 840, "rev-vdW-DF2": 815, "PBEsol": 812}, "range_per_cm": [808, 869], "by_field_per_cm": {"normal": 849, "in_plane": 839}, "harmonic_with_D_per_cm": 661}, {"assignment": "torsion of OH on Si", "at": "O105", "share_percent": 71, "mixed_with": "bend of OH on Hf (16%)", "modes": 1, "harmonic_per_cm": {"r²SCAN+rVV10": 749, "rev-vdW-DF2": 730}, "normal_intensity_km_per_mol": {"r²SCAN+rVV10": 0.1, "rev-vdW-DF2": 0.1}}, {"assignment": "skeletal bend at CH on two C and Hf", "at": "C113 C114 C115 C116 C123 C124 C125 C126", "modes": 4, "harmonic_per_cm": {"r²SCAN+rVV10": 636, "rev-vdW-DF2": 612, "PBEsol": 616}, "range_per_cm": [628, 640], "harmonic_with_D_per_cm": 562, "normal_intensity_km_per_mol": {"r²SCAN+rVV10": 1.3, "rev-vdW-DF2": 1.9, "PBEsol": 3.1}}, {"assignment": "torsion of OH on Hf", "at": "O134", "share_percent": 55, "mixed_with": "motion of the slab's own bonds (16%)", "coupling_percent": 13, "modes": 1, "harmonic_per_cm": {"r²SCAN+rVV10": 576, "rev-vdW-DF2": 569, "PBEsol": 584}, "harmonic_with_D_per_cm": 429}, {"assignment": "Hf–O stretch of OH on Hf", "at": "O134", "share_percent": 42, "mixed_with": "motion of the slab's own bonds (27%); Hf–O stretch of O on Hf and Si (18%)", "coupling_percent": 26, "modes": 2, "harmonic_per_cm": {"r²SCAN+rVV10": 558, "rev-vdW-DF2": 540, "PBEsol": 544}, "range_per_cm": [553, 561], "harmonic_with_D_per_cm": 542, "bond_Å": {"r²SCAN+rVV10": 2.007, "rev-vdW-DF2": 2.02, "PBEsol": 2.015}, "force_constant_eV_per_Å2": 14.7}], "strongest_left_out_for_their_coupling": ["antisymmetric Hf–C stretch of CH on two C and Hf", "torsion of OH on Si"], "agreement": "rev-vdW-DF2's wavenumbers lie a mean 2.8% below r²SCAN+rVV10's, and it agrees on the order of 39 of 39 pairs of bands 20 to 200 cm⁻¹ apart. PBEsol's wavenumbers lie a mean 2.0% below r²SCAN+rVV10's, and it agrees on the order of 31 of 32 pairs of bands 20 to 200 cm⁻¹ apart."}, "difference_spectrum": {"about": "r²SCAN+rVV10's harmonic spectrum of the moving groups alone, after the step less before, for a field along the normal, with Gaussian lines 20 cm⁻¹ wide at half height. These are its largest peaks above 1130 cm⁻¹ that come from the bands given, each as the km/mol of one line of the same height. A band that only shifts makes a loss beside a gain, though one of the two can be too low or too weak to be listed. Gases aren't included. Nor are any groups that were held, whose intensities can change by as much or more, as an adsorbate screens or turns them.", "peaks": [{"per_cm": 3820, "mostly": "O–H stretch of OH on Si"}, {"per_cm": 3726, "mostly": "O–H stretch of weakly hydrogen-bonded OH on Si"}, {"per_cm": 3704, "mostly": "O–H stretch of hydrogen-bonded OH on Hf"}, {"per_cm": 3674, "mostly": "O–H stretch of weakly hydrogen-bonded OH on Si"}, {"per_cm": 3558, "mostly": "O–H stretch of hydrogen-bonded OH on Si"}, {"per_cm": 3266, "loss": 2.0, "mostly": "C–H stretch of CH on two C and Hf"}, {"per_cm": 3229, "mostly": "O–H stretch of one hydrogen-bonded OH on Si, mixed with the rings' ten far weaker C–H stretches"}, {"per_cm": 1153, "mostly": "C–C stretch of CH on two C and Hf"}], "held_groups": "By PBEsol's forces in fields of ±0.1 V/Å, and with each bond as a local mode, the held bonds' stretches' summed normal intensity goes from 105 to 144 km/mol for 4 O–H."}, "notes": ["In PBEsol's structure after the step, bonds point up to 34° away from their directions in r²SCAN+rVV10's (most of all O97–H101), so the two methods' values are for different conformers."], "run_times": ["r²SCAN+rVV10 relaxation in VASP, after a rough warm-up in PBEsol, 2 runs (133 to 134 atoms): 1,278 to 2,922 s each on 32 vCPUs (AMD EPYC, Intel Xeon).", "r²SCAN+rVV10 force constants and dipole derivatives by finite differences in VASP, after a rough warm-up in PBEsol, 23 runs (133 to 134 atoms): 1,487 to 10,500 s each on 32 vCPUs (AMD EPYC, Intel Xeon).", "rev-vdW-DF2 relaxation in VASP, after a rough warm-up in PBEsol, 2 runs (133 to 134 atoms): 2,132 to 2,302 s each on 16 vCPUs (AMD EPYC).", "rev-vdW-DF2 force constants and dipole derivatives by finite differences in VASP, after a rough warm-up in PBEsol, 16 runs (133 to 134 atoms): 1,088 to 11,370 s each on 16 vCPUs (AMD EPYC, Intel Xeon).", "PBEsol relaxation in VASP, after a rough warm-up in PBEsol, 2 runs (133 to 134 atoms): 1,382 to 5,669 s each on 16 vCPUs (AMD EPYC).", "PBEsol force constants and dipole derivatives by finite differences in VASP, after a rough warm-up in PBEsol, 16 runs (133 to 134 atoms): 582 to 5,641 s each on 16 vCPUs (AMD EPYC).", "PBEsol Born charges by perturbation theory in VASP, after a rough warm-up in PBEsol, 2 runs (133 to 134 atoms): 3,039 to 9,269 s each on 16 vCPUs (AMD EPYC).", "PBEsol forces in two fields along the normal in VASP, after a rough warm-up in PBEsol, 2 runs (133 to 134 atoms): 456 to 562 s each on 16 vCPUs (AMD EPYC)."]}